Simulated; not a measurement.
{"material": "amorphous SiO₂/largely crystalline HfO₂ with an oxide layer of 75% Sn and 25% Sc", "family": "dipole layers between amorphous silica and largely crystalline hafnia", "design": {"dopant": "Sc", "codopant": "Sn", "share": 75}, "added_cations_1e14_per_cm2": {"Sc": 1.81, "Sn": 5.44}, "method": "Learned potentials made this structure. NEP89 quenched the two films, and PET-MAD relaxed them, and then, with every mass set to 25 u, melted the middle of the stack at 5000 K, held it at 3200 K for 4.5 ps, cooled it to 1400 K in 9 ps and then to 100 K, and relaxed it. r²SCAN at 500 eV (PAW, Γ point, dipole correction) then relaxed it for up to 12 steps, towards 0.12 eV/Å. Atoms tagged 0 stayed where the potentials put them, and those tagged 2 moved as one body. The undoped stacks' and crystalline oxides' values were calculated beforehand in the DFT code, with the same PAW files. A threshold shift is the vacuum step of a blank, which is the same stack with a layer of HfO₂, less this stack's.", "check_against_measurements": "This method missed its check: for six elements, differences between mean shifts were 0.32 V off, where 0.25 was allowed and predicting no change gives 0.44. That supports a large change's direction, and not its size. The other quantities are unchecked. Measured with Sc alone, in other stacks: −0.05 V for a whole film of its oxide, with fixed charge taken out (Adachi et al., ECS Transactions 11(4), 157, 2007). No measured shift was compared for Sn.", "limits": "There is no silicon channel, gate metal or fixed charge, and the layer was put at the interface by hand. The potentials have no explicit long-range electrostatics. PET-MAD's energies favour large dipoles more than r²SCAN's do, so it probably exaggerates differences between layers. The slab's free faces can set its gap. The melt's height is fixed by an assumed volume for each oxide, which the added thickness mostly repeats.", "note": "This is one small glass. Its step scatters from glass to glass by 0.6 to 1.2 V, depending on the layer, so only the mean of many is a prediction. A state's shares are as the DFT code divides it among the atoms, and another division would give other shares.", "zero_of_the_shifts": "The blank only adds HfO₂ to HfO₂, which should shift nothing, yet its vacuum step lies 0.26 ± 0.05 V from that of the stack with no layer, for an unknown cause. So the zero of these shifts is unsure by about that much, and those from the blank were mostly more negative than the measured ones. This layer's mean shift is negative from the blank and positive from the stack with no layer, so the calculation doesn't show which way it moves a threshold.", "threshold_shift_of_all_cells_V": {"mean": -0.063, "standard_error": 0.071, "cells": 120, "mean_from_the_stack_with_no_layer": 0.221}, "r2SCAN": {"vacuum_step_hafnia_less_silica_eV": -0.828, "slab_gap_eV": 2.828, "highest_filled_state_shares": {"O": 0.93, "Si": 0.0, "Hf": 0.04, "Sn": 0.0, "Sc": 0.01}, "lowest_empty_state_shares": {"O": 0.58, "Si": 0.03, "Hf": 0.05, "Sn": 0.33, "Sc": 0.0}, "threshold_shift_V": -0.123, "largest_force_left_eV_per_angstrom": 0.103, "dopants": {"Sc": {"effective_coordination_number": 5.36, "oxygen_bond_angstrom": 2.121, "share_of_its_oxygens_on_Si": 0.0, "share_of_its_oxygens_on_Hf": 0.83}, "Sn": {"effective_coordination_number": 4.95, "oxygen_bond_angstrom": 2.027, "share_of_its_oxygens_on_Si": 0.39, "share_of_its_oxygens_on_Hf": 0.48}}, "Si_O_Si_bridges": 42, "oxygens_on_one_Si": 12, "O_O_bonds": 0}, "structure_from_the_learned_potentials": {"cell_angstrom": [10.5, 10.5, 29.0], "elements": "O O O O Si O O Si O O O Si O O Si O O Si O O O O O O O O O O Si O Si O Si O O Si O Si O O O O Si O Si O O Si O O Si Si Si O O Si O O O O O Si Si O Si Si O Si Si Si O O O O O O O O O O Hf Hf Hf Hf Hf O Hf O O Hf Hf O O O O O O O O Hf O O O Hf Hf O Hf O O Hf Hf O Hf O O Hf O O O O O O Hf O O Hf Hf Hf O O Hf Hf Hf O Hf O O O O O O O O O O Sn Sn O O O Sn O O O O O Sc O O O Sn O O Sn Sc O Sn", "tags": "01000010101100001000110010110110011101110110101010101000111111100011011021212121222121112212122222112212122111122221211112211211211122221111122111111111111111111111111", "positions_angstrom": [[1.927, 1.31, 7.653], [5.863, 4.971, 15.587], [3.949, 4.829, 5.882], [0.362, 1.265, 5.532], [1.901, 1.433, 6.02], [4.692, 8.739, 5.398], [4.79, 2.684, 18.585], [2.369, 4.428, 6.012], [10.04, 1.067, 11.594], [0.579, 6.617, 7.456], [0.833, 6.337, 11.73], [7.06, 3.964, 15.188], [9.398, 4.539, 7.233], [5.057, 4.369, 8.083], [8.849, 8.543, 6.078], [2.846, 0.21, 5.506], [0.17, 9.023, 11.856], [0.757, 1.27, 8.77], [10.086, 7.746, 5.356], [2.122, 8.178, 5.877], [8.879, 9.728, 9.979], [7.934, 3.532, 16.461], [7.41, 8.107, 5.445], [7.438, 3.297, 8.458], [5.574, 2.254, 9.924], [5.612, 6.641, 6.692], [4.576, 7.886, 9.445], [5.921, 5.762, 12.704], [5.364, 5.053, 6.652], [10.076, 3.694, 11.919], [3.366, 2.282, 12.656], [6.166, 9.104, 7.516], [8.04, 3.655, 6.981], [3.859, 5.994, 11.125], [10.482, 5.0, 9.554], [8.683, 8.268, 9.267], [9.86, 1.13, 7.965], [10.228, 10.165, 10.799], [4.088, 1.095, 11.802], [0.762, 2.512, 9.799], [2.357, 2.89, 5.458], [7.35, 7.58, 9.908], [4.963, 4.938, 11.7], [6.804, 4.389, 6.171], [0.417, 2.439, 11.402], [1.598, 4.3, 7.468], [5.1, 8.21, 11.995], [5.981, 8.136, 6.208], [6.599, 0.964, 12.209], [1.528, 5.65, 5.257], [5.473, 0.992, 10.942], [9.491, 1.085, 6.378], [6.022, 3.628, 9.202], [8.904, 10.156, 5.926], [3.611, 9.394, 7.704], [0.962, 7.053, 5.938], [3.274, 1.944, 14.279], [9.938, 7.424, 9.839], [8.878, 5.948, 11.783], [0.893, 10.424, 9.683], [6.026, 4.637, 10.476], [6.961, 1.242, 13.859], [4.004, 7.601, 10.922], [8.875, 8.168, 7.652], [4.966, 9.235, 8.595], [0.256, 5.11, 7.971], [4.189, 3.663, 12.332], [10.117, 6.078, 10.685], [3.306, 9.262, 6.104], [1.29, 7.878, 12.093], [5.369, 10.284, 9.819], [8.444, 2.309, 6.158], [2.591, 6.539, 23.681], [2.482, 10.322, 19.788], [2.587, 1.29, 23.684], [0.851, 0.272, 15.091], [6.089, 8.979, 23.739], [10.229, 2.425, 16.287], [4.336, 1.329, 21.729], [7.408, 8.359, 13.246], [9.589, 5.168, 22.209], [4.339, 2.582, 23.314], [0.84, 7.831, 23.311], [4.304, 1.045, 19.455], [7.838, 7.832, 23.311], [2.91, 9.543, 16.838], [0.867, 6.245, 19.502], [9.612, 0.279, 20.154], [7.838, 1.332, 21.729], [0.839, 2.581, 23.312], [1.565, 9.181, 18.312], [2.59, 8.98, 23.743], [2.906, 1.702, 16.929], [0.84, 4.053, 21.923], [0.835, 1.33, 21.727], [2.589, 3.73, 23.741], [9.588, 6.536, 23.681], [7.836, 6.581, 21.726], [5.963, 0.193, 14.716], [1.937, 9.057, 15.1], [6.087, 6.538, 23.681], [9.589, 3.727, 23.734], [10.422, 7.874, 18.78], [2.591, 10.418, 22.214], [7.806, 6.52, 19.588], [6.089, 1.289, 23.684], [6.089, 5.168, 22.21], [5.931, 8.09, 15.746], [9.556, 5.488, 20.09], [9.491, 3.881, 17.702], [6.773, 9.173, 17.442], [7.838, 9.304, 21.923], [6.089, 10.418, 22.214], [9.59, 8.976, 23.735], [6.09, 3.73, 23.738], [7.965, 1.119, 19.563], [4.337, 6.579, 21.724], [8.355, 5.885, 17.743], [2.506, 7.575, 19.269], [4.088, 5.332, 17.957], [5.33, 7.568, 18.133], [4.339, 4.052, 21.924], [4.338, 7.83, 23.311], [0.95, 8.014, 16.476], [8.624, 8.915, 16.349], [7.839, 2.582, 23.312], [9.606, 7.218, 16.806], [2.982, 3.59, 18.347], [4.339, 9.302, 21.925], [2.626, 5.142, 20.009], [9.486, 0.472, 16.192], [4.252, 6.528, 19.541], [9.59, 10.418, 22.212], [0.843, 9.304, 21.925], [2.589, 5.167, 22.211], [7.838, 4.054, 21.922], [8.628, 2.894, 19.158], [10.025, 6.217, 15.074], [6.09, 5.631, 20.079], [0.455, 5.584, 17.567], [0.343, 0.204, 17.844], [9.589, 1.286, 23.684], [0.838, 6.579, 21.727], [0.804, 3.234, 18.589], [5.22, 0.046, 17.603], [4.182, 0.501, 15.947], [5.596, 8.824, 13.905], [7.929, 0.47, 17.625], [3.773, 9.613, 14.386], [3.236, 6.845, 15.485], [7.143, 7.052, 11.822], [2.705, 2.268, 19.868], [6.119, 0.312, 20.101], [7.997, 4.574, 14.02], [1.83, 2.347, 12.189], [8.417, 0.901, 14.458], [0.87, 1.475, 19.575], [7.618, 8.387, 19.035], [1.566, 7.768, 13.649], [2.566, 8.274, 11.187], [9.82, 4.856, 13.527], [1.002, 4.144, 14.354], [2.407, 4.09, 16.415], [4.895, 6.43, 16.432], [1.577, 5.738, 15.683], [6.386, 2.662, 14.391], [1.602, 2.459, 15.486]]}, "structure_after_r2SCAN": {"cell_angstrom": [10.5, 10.5, 29.0], "elements": "O O O O Si O O Si O O O Si O O Si O O Si O O O O O O O O O O Si O Si O Si O O Si O Si O O O O Si O Si O O Si O O Si Si Si O O Si O O O O O Si Si O Si Si O Si Si Si O O O O O O O O O O Hf Hf Hf Hf Hf O Hf O O Hf Hf O O O O O O O O Hf O O O Hf Hf O Hf O O Hf Hf O Hf O O Hf O O O O O O Hf O O Hf Hf Hf O O Hf Hf Hf O Hf O O O O O O O O O O Sn Sn O O O Sn O O O O O Sc O O O Sn O O Sn Sc O Sn", "tags": "01000010101100001000110010110110011101110110101010101000111111100011011021212121222121112212122222112212122111122221211112211211211122221111122111111111111111111111111", "positions_angstrom": [[1.927, 1.31, 7.653], [5.905, 4.91, 15.425], [3.949, 4.829, 5.882], [0.362, 1.265, 5.532], [1.901, 1.433, 6.02], [4.692, 8.739, 5.398], [4.985, 2.733, 18.289], [2.369, 4.428, 6.012], [10.084, 1.009, 11.583], [0.579, 6.617, 7.456], [0.881, 6.292, 11.639], [7.146, 3.969, 15.036], [9.398, 4.539, 7.233], [5.057, 4.369, 8.083], [8.849, 8.543, 6.078], [2.846, 0.21, 5.506], [0.246, 8.976, 11.825], [0.757, 1.27, 8.77], [10.086, 7.746, 5.356], [2.122, 8.178, 5.877], [8.89, 9.69, 9.997], [8.011, 3.474, 16.287], [7.41, 8.107, 5.445], [7.438, 3.297, 8.458], [5.496, 2.255, 9.81], [5.612, 6.641, 6.692], [4.635, 7.835, 9.354], [5.938, 5.762, 12.663], [5.364, 5.053, 6.652], [10.036, 3.607, 11.894], [3.412, 2.275, 12.53], [6.166, 9.104, 7.516], [8.04, 3.655, 6.981], [3.894, 5.953, 11.032], [10.477, 4.969, 9.536], [8.706, 8.252, 9.254], [9.86, 1.13, 7.965], [10.261, 10.118, 10.784], [4.116, 1.075, 11.7], [0.769, 2.504, 9.79], [2.357, 2.89, 5.458], [7.389, 7.5, 9.828], [5.001, 4.931, 11.645], [6.804, 4.389, 6.171], [0.425, 2.393, 11.388], [1.598, 4.3, 7.468], [5.131, 8.164, 11.867], [5.981, 8.136, 6.208], [6.665, 0.998, 12.015], [1.528, 5.65, 5.257], [5.492, 1.008, 10.837], [9.491, 1.085, 6.378], [6.025, 3.63, 9.175], [8.904, 10.156, 5.926], [3.611, 9.394, 7.704], [0.962, 7.053, 5.938], [3.406, 1.974, 14.146], [9.996, 7.434, 9.784], [8.917, 5.935, 11.698], [0.9, 10.404, 9.651], [6.099, 4.617, 10.458], [7.083, 1.296, 13.634], [4.038, 7.552, 10.814], [8.875, 8.168, 7.652], [4.966, 9.235, 8.595], [0.256, 5.11, 7.971], [4.218, 3.65, 12.216], [10.144, 6.087, 10.621], [3.306, 9.262, 6.104], [1.373, 7.823, 11.968], [5.393, 10.266, 9.782], [8.444, 2.309, 6.158], [2.743, 6.504, 23.28], [2.622, 10.359, 19.445], [2.738, 1.255, 23.283], [0.99, 0.35, 14.767], [6.24, 8.944, 23.338], [10.329, 2.53, 15.958], [4.488, 1.294, 21.328], [7.498, 8.451, 12.978], [9.741, 5.133, 21.808], [4.491, 2.548, 22.912], [0.992, 7.796, 22.91], [4.444, 1.085, 19.112], [7.989, 7.797, 22.91], [3.023, 9.642, 16.527], [1.026, 6.266, 19.128], [9.77, 0.226, 19.758], [7.99, 1.297, 21.328], [0.991, 2.546, 22.911], [1.675, 9.24, 18.007], [2.741, 8.945, 23.342], [3.024, 1.786, 16.725], [0.992, 4.018, 21.522], [0.987, 1.296, 21.326], [2.741, 3.696, 23.34], [9.739, 6.501, 23.28], [7.988, 6.546, 21.326], [6.117, 0.244, 14.511], [2.071, 9.155, 14.81], [6.239, 6.503, 23.28], [9.741, 3.692, 23.334], [10.565, 7.911, 18.455], [2.743, 10.383, 21.813], [7.946, 6.529, 19.205], [6.24, 1.254, 23.283], [6.24, 5.133, 21.809], [6.132, 8.099, 15.449], [9.701, 5.454, 19.656], [9.631, 3.956, 17.433], [6.922, 9.253, 17.092], [7.99, 9.27, 21.522], [6.241, 10.383, 21.813], [9.741, 8.941, 23.334], [6.241, 3.695, 23.337], [8.135, 1.1, 19.214], [4.488, 6.544, 21.323], [8.506, 5.901, 17.356], [2.636, 7.622, 18.915], [4.263, 5.404, 17.661], [5.483, 7.667, 17.836], [4.49, 4.018, 21.523], [4.49, 7.795, 22.91], [1.09, 8.093, 16.169], [8.778, 9.007, 15.969], [7.991, 2.548, 22.911], [9.736, 7.316, 16.503], [3.193, 3.654, 18.024], [4.491, 9.268, 21.524], [2.784, 5.183, 19.642], [9.628, 0.537, 15.866], [4.393, 6.619, 19.21], [9.742, 10.383, 21.811], [0.994, 9.269, 21.524], [2.741, 5.132, 21.81], [7.99, 4.019, 21.521], [8.939, 2.832, 18.88], [10.184, 6.354, 14.758], [6.239, 5.65, 19.683], [0.608, 5.665, 17.192], [0.489, 0.289, 17.488], [9.741, 1.251, 23.283], [0.99, 6.544, 21.326], [0.999, 3.335, 18.199], [5.344, 0.111, 17.264], [4.277, 0.608, 15.67], [5.703, 8.909, 13.679], [8.058, 0.527, 17.263], [3.904, 9.715, 14.097], [3.439, 6.963, 15.236], [7.177, 6.994, 11.734], [2.845, 2.321, 19.534], [6.272, 0.26, 19.695], [8.073, 4.734, 13.962], [1.86, 2.319, 12.138], [8.56, 0.981, 14.149], [0.995, 1.578, 19.213], [7.856, 8.381, 18.581], [1.787, 7.701, 13.485], [2.592, 8.228, 10.995], [9.893, 4.874, 13.414], [1.132, 4.221, 14.125], [2.631, 4.204, 16.089], [5.068, 6.482, 16.161], [1.761, 5.873, 15.365], [6.513, 2.718, 14.14], [1.724, 2.58, 15.298]]}, "run_times": ["melt and quench of 2 cells with the learned potential PET-MAD, 64 runs (167 atoms): 2,119 to 5,516 s each on 4 vCPUs (AMD EPYC, Intel Xeon).", "r²SCAN relaxation, 127 runs (167 atoms): 116 to 1,240 s each on 16 vCPUs (AMD EPYC, Intel Xeon).", "HSE06 single point, 4 runs (167 atoms): 439 to 842 s each on 16 vCPUs (AMD EPYC, Intel Xeon)."]}